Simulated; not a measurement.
{"formula": "W(PO4)2", "space_group": "P-3m1", "property": "band gap under pressure", "method": {"name": "r²SCAN+rVV10, from cells of slightly less and more volume with the shape and atoms relaxed, at 0 K", "program": "dft", "known_error": "In our tests of r²SCAN on nine mostly stiff crystals without moments, the gap's dE/d ln V was on average 1.0 eV from the measured one and its dE/dP 7 meV per GPa, though a soft crystal's error per GPa can be many times that."}, "notes": ["Its molecules, chains or layers are only weakly bound to one another, so the modulus, and any slope per GPa, is rough.", "The slopes leave out spin–orbit coupling, which can change them.", "The remaining notes are on the crystal's structure and ground state.", "The gap in r²SCAN+rVV10 is typically 20 to 30% too narrow, by our tests."], "structure": {"cell": {"a": 5.133, "c": 5.666}, "sites": [["W", "1a", 0, 0, 0], ["P", "2d", "1/3", "2/3", 0.3074], ["O", "2d", "1/3", "2/3", 0.5649], ["O", "6i", 0.1738, 0.8262, 0.1908]], "relaxed_in": "r²SCAN+rVV10", "starting_structure": "a calculated one from the Alexandria database"}, "values": {"gap_slope_with_pressure_meV_per_GPa": null, "gap_slope_with_log_volume_eV": null, "least_direct_gap_slope_with_log_volume_eV": -2.16, "hydrostatic_bulk_modulus_GPa": 64.3}, "ground_state": {"method": "r²SCAN+rVV10", "program": "dft", "energy_above_hull_meV_per_atom": 49, "band_gap_eV": 2.14, "band_gap_with_spin_orbit_eV": 2.06, "magnetic_order": "none"}, "notes_on_the_results": {"notes": ["With 2% less and more volume (steps of 0.02 in ln V), and the shape and atoms relaxed, the pressure changes by +1.35 and −1.22 GPa, which is a bulk modulus of 64.3 GPa. Each 1% of volume changes a by 0.07% and c by 0.86%.", "The r²SCAN+rVV10 gap changes by +46 meV when squeezed and by −59 meV when stretched. Those make no single slope, as the top of the valence bands moves to another k-point when squeezed. The squeezed side alone gives a dE/d ln V of −2.29 eV and the stretched side −2.94, and neither counts as a result.", "The least direct gap changes by +42 meV when squeezed and by −45 meV when stretched, so its dE/d ln V is −2.16 eV and its dE/dP is 33.6 meV per GPa.", "The remaining notes are on the crystal's structure and ground state.", "The crystal lies 49 meV per atom above another structure of this formula, one from the Materials Project in space group C2/m."]}, "run_times": {"this_property": ["r²SCAN+rVV10 relaxation in a fixed cell, 5 runs (11 atoms, 448 k-points): from 5 s (2 steps) to 12 s (5 steps) on 16 vCPUs (Intel Xeon), summing to 43 s.", "r²SCAN+rVV10 single point with band energies, 3 runs (11 atoms, 100 k-points): from 9 s (bands at 26 k-points) to 10 s (bands at 25 k-points) on 4 vCPUs (Intel Xeon), summing to 29 s.", "Together these used 13 vCPU-minutes."]}}